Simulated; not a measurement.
{"formula": "LaPdF7", "space_group": "P2_1/c", "property": "band gap", "method": {"name": "HSE06, without phonons or spin–orbit coupling, but for the values that name the coupling", "program": "dft", "known_error": "We have no test on such crystals, and in our tests on nine compounds of Pd, Pt or Ir without moments, none an oxide, fluoride or chloride, HSE06 missed the measured gap by 0.3 eV on average, either way."}, "notes": ["If this gap lies between the filled and the empty d levels of Pd, excitations within that shell can absorb light far below it.", "HSE06's band edges were sought on its k-mesh, at points where the ground state's bands lie at or near their edges, and where its own levels pointed to a narrower gap. So a place that symmetry doesn't fix is usually taken from those bands, and is only rough.", "Coordinates of k are in the reciprocal axes of the conventional cell."], "structure": {"cell": {"a": 9.208, "b": 5.572, "c": 12.336, "beta": 118.45}, "sites": [["La", "4e", 0.1903, 0.2375, 0.2635], ["Pd", "4e", 0.2736, 0.7439, 0.0421], ["F", "4e", 0.0379, 0.7432, 0.9531], ["F", "4e", 0.0379, 0.6121, 0.7291], ["F", "4e", 0.2619, 0.5674, 0.1707], ["F", "4e", 0.2796, 0.05, 0.4641], ["F", "4e", 0.2725, 0.0341, 0.1241], ["F", "4e", 0.2894, 0.5764, 0.4162], ["F", "4e", 0.4906, 0.2353, 0.3652]], "relaxed_in": "r²SCAN", "starting_structure": "a guess, made by putting other elements into another crystal's structure, and relaxing or resizing it with learned potentials"}, "values": {"band_gap_eV": 4.32, "gap_type": "indirect, but nearly direct", "valence_top_at": "near k = (0.49, 0.39, 0)", "conduction_bottom_at": "Γ", "least_direct_gap_eV": 4.34, "least_direct_gap_at": "Γ", "band_gap_with_spin_orbit_eV": 4.27}, "ground_state": {"method": "r²SCAN", "program": "dft", "energy_above_hull_meV_per_atom": 0, "band_gap_eV": 2.55, "magnetic_order": "none"}, "notes_on_the_results": {"notes": ["The gap with spin–orbit coupling is HSE06's, less the 0.05 eV that the coupling takes from the gap in r²SCAN on this structure."]}, "run_times": {"this_property": ["HSE06 single point with band energies (36 atoms, 24 k-points, bands at 7 k-points): 53 s on 32 vCPUs (AMD EPYC).", "r²SCAN+SOC single point with band energies (36 atoms, 24 k-points, with a search for the band edges over many further k-points): 43 s on 16 vCPUs (AMD EPYC).", "Together these used 40 vCPU-minutes.", "Of these, the runs added for a study of the band edges with spin–orbit coupling (methods run: r²SCAN+SOC) used 11 vCPU-minutes.", "A calculation may also rest on runs that weren't added for it."]}}